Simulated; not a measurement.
{"formula": "Ca2Au3Ga4Sn", "space_group": "P-4m2", "property": "Bader charges", "method": {"name": "r²SCAN, with Bader's analysis of the density", "program": "our DFT code", "known_error": "In our tests on over 100 crystals, our DFT code's and VASP's mean charges of an element differed by 0.01 e in the median, and by about 0.3 e at most, in perchlorates, where our DFT code's match a calculation with all the electrons."}, "notes": ["Sites are numbered by element in the order of the structure's list, and are given only where an element's atoms differ by 0.05 e or more.", "A Bader charge is not an oxidation state: in a salt it's usually smaller, and in an alloy it also counts how the atoms share the space.", "Our own script averages the atoms' charges, and gives any maximum of the density on a bond between two like atoms of a non-metal or metalloid to those atoms.", "Electrons between the atoms, as in an electride, count as an atom's unless the density has a maximum there.", "The values leave out spin–orbit coupling."], "structure": {"cell": {"a": 4.301, "c": 11.286}, "sites": [["Ca", "2g", 0, 0.5, 0.2593], ["Au", "1a", 0, 0, 0], ["Au", "2g", 0, 0.5, 0.6307], ["Ga", "1c", 0.5, 0.5, 0.5], ["Ga", "1d", 0, 0, 0.5], ["Ga", "2g", 0, 0.5, 0.8508], ["Sn", "1b", 0.5, 0.5, 0]], "relaxed_in": "r²SCAN", "starting_structure": "a calculated one from the Alexandria database"}, "values": {"mean_charges_e": {"Ca": 1.45, "Au": -1.23, "Ga": 0.19, "Sn": 0.02}, "charges_of_unlike_sites_e": {"Au1": -0.99, "Au2": -1.35, "Ga1": 0.38, "Ga2": 0.38, "Ga3": 0.0}, "mean_basin_volumes_Å3": {"Ca": 14.7, "Au": 27.8, "Ga": 17.9, "Sn": 24.3}}, "ground_state": {"method": "r²SCAN", "program": "our DFT code", "energy_above_hull_meV_per_atom": 24, "magnetic_order": "none"}, "run_times": {"this_property": ["Our DFT code, r²SCAN single point with Bader charges (10 atoms, 384 k-points): 25 s on 4 vCPUs (AMD EPYC)."]}}